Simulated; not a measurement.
{"formula": "Ba2Ca4Bi3F2", "space_group": "I4/mmm", "property": "magnetic ground state among collinear orders", "method": {"name": "r²SCAN+rVV10", "program": "dft", "known_error": "On metals with no moment on V to Ni or in an f shell in our tests, it told rightly whether a magnet has a net moment or is an antiferromagnet in 4 of 7, gave moments to 7 of 18 that have no magnetic order, and made weak magnets' moments several times too large. Its competing phases and elements may have used any of our builds. Put on one zero, their energies agreed within 0.13 meV per atom in nine of ten, but about one magnetic run in fifty ended in another state."}, "notes": ["The moments are spins alone, and a site's is that within a sphere whose radius is about 0.4 of its atom's shortest bond.", "The values with spin–orbit coupling rest on a further run, with no atom moved and the spins started along c. All the others leave it out.", "The polarisation is averaged over about 0.1 eV.", "r²SCAN+rVV10 can give a metal moments that are too large, or that the real one lacks, and can choose the wrong order."], "caution": "Some of these results are doubtful; see the notes after them.", "structure": {"cell": {"a": 4.904, "c": 26.934}, "sites": [["Ba", "4e", 0, 0, 0.299], ["Ca", "8g", 0, 0.5, 0.0796], ["Bi", "2a", 0, 0, 0], ["Bi", "4e", 0, 0, 0.1619], ["F", "4e", 0, 0, 0.4158]], "relaxed_in": "r²SCAN+rVV10", "starting_structure": "a calculated one from the Alexandria database"}, "values": {"magnetic_order": "ferromagnetic", "kind_of_order_is_decided_in_this_method": false, "net_moment_μB_per_formula_unit": 0.94, "magnetisation_T": 0.034, "site_moments_μB": {"Ba": 0.1}, "spin_polarisation_at_fermi_level_percent": 81, "with_spin_orbit": {"net_spin_moment_μB_per_formula_unit": 0.92}, "without_it_on_the_same_k_points": {"net_spin_moment_μB_per_formula_unit": 0.91}, "list_of_orders": [{"order": "parallel spins", "energy_meV_per_magnetic_atom": 0}, {"order": "no moments", "energy_meV_per_magnetic_atom": 61}]}, "ground_state": {"method": "r²SCAN+rVV10", "program": "dft", "energy_above_hull_meV_per_atom": 54}, "notes_on_the_results": {"notes": ["By their coarse meshes of k-points, the list's energies can be several meV off.", "The magnetic order is undecided, since a rougher run with opposed spins, which are slight within the atomic spheres, ended near or below parallel spins and wasn't followed up. The values are for the lowest of the other states.", "No state is clearly lower than this one, of those found from six collinear starts. The list's distances and energies, per Ba, are from rougher runs with fewer k-points, on the structure relaxed from parallel spins. With the two compared states relaxed and with the full k-points, the best other state lies 50 meV per Ba higher. Most of the moment lies outside the spheres of the atoms that count as magnetic, so these energies aren't couplings between those atoms' spins. One rougher run, whose opposed spins are slight within the atomic spheres, ended 0.1 meV per Ba above parallel spins, and isn't counted among the other states. So parallel spins may lead by less or not at all.", "It isn't a half-metal: the minority spin has a gap of 1.38 eV, but the Fermi level lies 0.15 eV above it."]}}